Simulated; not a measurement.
{"material": "P4/nmm InBi(001) on R-3m NaTlO₂(10-14)", "family": "metals on semiconductors and insulators", "design": {"substrate": "NaTlO2", "film": "InBi", "fit": 1}, "method": "One abrupt interface between two stoichiometric slabs in vacuum, at 0 K, with the film strained to the substrate. Indices are on the axes of each space group's standard setting. Each crystal was relaxed beforehand in r²SCAN+rVV10 in VASP. The learned potential PET-MAD ranked its faces and endings, and with D3 chose the arrangement, and but for magnetic metals and some other magnets set the film's thinning and inner displacements and each slab's far face, which DFT holds as they are. r²SCAN+rVV10 in our DFT code (PAW, 480 eV, dipole correction) relaxed up to 6 Å on each side of the interface, and the same atoms of each slab alone, for up to three pairs of endings. The values are those of the pair with the highest work of separation less the cost of its two cuts, which is the potential's less what the bare slabs gain in DFT. Band edges are those of the unstrained bulk crystals in HSE06, plus any spin–orbit shift from r²SCAN in VASP, lined up by the atoms' potentials in each slab's middle, and followed to the interface along any field there.", "check_against_measurements": {"summary": "The barriers were compared with published measurements on 249 pairs, whatever face was measured and with a pair's two barriers related by its measured gap, and were 0.45 eV off for electrons and 0.53 for holes (root mean square), with the largest misses on wide gaps. Their differences between two substrates under one metal beat predicting none, though for electrons only narrowly without the gaps of over 5 eV, but those between two metals on one substrate didn't: they were 0.44 eV off against 0.38, though 70% of those measured at 0.2 eV or more had the right sign. The works were compared with those of 62 pairs, mostly from liquid drops on ceramics or glass and then raised by 28% (the median by which the solid metals' calculated surface energies exceed their liquids' measured surface tensions), and were 0.76 J/m² too high on average, most of all on nitrides, SiC and diamond, and their differences were worse than predicting none (1.04 against 0.54 J/m²). The dipole is unchecked. Where two metals' barriers were calculated to differ by 0.65 eV or more, the measured difference was typically a third of that, so a ranking of metals is the calculation's, and may not hold in real contacts. The 25 electron barriers that were calculated at 0.6 eV or less, with 1.5 eV or more for holes, were 0.5 eV too low on average. About a fifth of the library was added after this comparison: most of its magnets, ordered alloys and semimetals, every crystal of over 24 atoms, and those with Pr, Nd or a noble gas. Eleven electron barriers with those metals, seven of them Cr's, were then 0.77 eV off, or 0.43 without Cr on BN, which was 2.2 eV too low. Three more were stopped unfinished.", "properties": {"electron barrier": {"bar": "missed, with an error in a change of substrate of 0.63 eV, against a bar of 0.40 and 1.31 for predicting no change", "least_change_taken_as_resolved": "0.65 eV"}, "hole barrier": {"bar": "missed, with an error in a change of substrate of 0.80 eV, against a bar of 0.40 and 1.71 for predicting no change", "least_change_taken_as_resolved": "0.8 eV"}}, "failed": {"a barrier's change between two metals on one substrate": "an error of 0.44 eV, against a bar of 0.40 and 0.38 for predicting no change", "work of separation": "an error in a change of 1.04 J/m², against a bar of 0.45 and 0.54 for predicting no change"}}, "known_limit": "Against measurements of liquid metals on crystals with a gap, this method's works of separation did worse than predicting no change. They are those of ideal, clean faces, and can be many times the measured ones, above all on diamond, SiC and nitrides. Our DFT code often warns that a k-mesh, which is shifted off Γ, lacks the crystal's symmetry. For 107 bulk crystals with that warning, the HSE06 gaps were within 0.1 eV of VASP's. Its effect on the slabs is untested.", "warnings": ["Nothing tests how far the two crystals would react in time, or whether this interface could be grown. Other faces, endings or oxygen contents can give very different values."], "caution": "Some of these results are doubtful; see the notes after them.", "substrate": {"formula": "NaTlO2", "space_group": "R-3m", "lattice_lengths_A": [3.357, 3.357, 16.242], "face": "(10-14)", "cells_in_the_ending": 1, "outer_planes_before_relaxing": "NaTlO₂, NaTlO₂ at 2.4 Å", "on_the_relaxed_bare_face": "each element's outermost atom lies at a depth of 0.0 Å for O, 0.0 Å for Na and 0.1 Å for Tl", "hse06_gap_eV": 1.83, "r2scan_rvv10_gap_without_spin_orbit_coupling_eV": 1.05, "spin_orbit_coupling_included": true, "bare_ionisation_energy_eV": 6.0, "bare_electron_affinity_eV": 4.17}, "film": {"formula": "InBi", "space_group": "P4/nmm", "lattice_lengths_A": [4.867, 4.867, 5.165], "face": "(001)", "cells_in_the_ending": 1, "outer_planes_before_relaxing": "Bi, In₂ at 1.9 Å", "on_the_relaxed_bare_face": "each element's outermost atom lies at a depth of 0.0 Å for Bi and 1.9 Å for In", "note": "The lattice lengths are the unstrained crystal's, and the bare levels the strained film's.", "bare_work_function_eV": 4.34}, "fit": "2 cells of InBi(001) on 2 of NaTlO₂(10-14), with [1-10] along [20-2-1], in 44.7 Å² and 104 atoms; the film is strained by −2.5% and −3.3% in the plane and +6.2% along its normal", "values": {"electron_barrier_eV": 0.03, "hole_barrier_eV": 1.79, "work_of_separation_J_per_m2": 0.35, "shortest_distance_across_A": 2.77, "interface_dipole_eV": 0.14}, "standard_errors": {"electron_barrier_eV": 0.2, "hole_barrier_eV": 0.2, "interface_dipole_eV": 0.2}, "definitions": {"electron_barrier_eV": "The substrate's conduction edge less the Fermi level.", "hole_barrier_eV": "The Fermi level less the substrate's valence edge.", "work_of_separation_J_per_m2": "The energy to part the interface into two relaxed slabs, with the film still strained.", "shortest_distance_across_A": "The shortest distance between an atom of the substrate and one of the film.", "interface_dipole_eV": "How far joining raises the film's levels against the substrate's, from where a common vacuum level puts them.", "standard_errors": "Rough allowances for tied endings, a field in a slab, charge in r²SCAN's bands or a semimetal's gap on the k-mesh. They aren't statistical, and leave out the method's own error."}, "search": ["the learned potential PET-MAD, with D3's dispersion, relaxed 32 placings, and has a work of separation of 0.43 J/m² for this one", "NaTlO₂ ends, before relaxing and in one cell of its face, in NaTlO₂, NaTlO₂ at 2.4 Å", "InBi ends, before relaxing and in one cell of its face, in Bi, In₂ at 1.9 Å"], "other_endings": [], "bonding": "shortest distance across 2.77 Å (Bi–O, the film's atom first); contacts within 1.17 times their covalent radii and 0.7 Å of both atoms' shortest: Bi–Na 2.2 per nm² at 3.39 Å", "structure": {"cell_A": [[0.0, 6.658, 0.0], [-6.713, 0.0, 0.0], [0.0, 0.0, 53.76]], "symbols": "O Na Tl O O Na Tl O O Na Tl O O Na Tl O O Na Tl O O Na Tl O O Na Tl O O Na Tl O O Na Tl O O Na Tl O O Na Tl O O Na Tl O O Na Tl O O Na Tl O O Na Tl O O Na Tl O O Na Tl O O Na Tl O O Na Tl O O Na Tl O Bi In In Bi Bi In In Bi Bi In In Bi Bi In In Bi Bi In In Bi Bi In In Bi", "substrate_atoms": 80, "positions_from_the_learned_potential_A": [[-3.35, 6.57, 7.45], [-1.68, 4.78, 7.48], [-1.67, 1.35, 7.57], [-3.36, 2.93, 7.57], [-1.68, 1.55, 9.87], [-3.36, 6.44, 9.91], [-3.36, 3.1, 9.9], [-1.68, 4.68, 9.95], [-3.36, 3.23, 12.2], [-1.68, 1.47, 12.26], [-1.68, 4.8, 12.26], [-3.36, 6.38, 12.33], [-1.68, 4.92, 14.56], [-3.36, 3.16, 14.62], [-3.36, 6.49, 14.62], [-1.68, 1.41, 14.69], [-3.36, 6.61, 16.92], [-1.68, 4.86, 16.99], [-1.68, 1.53, 16.99], [-3.36, 3.1, 17.05], [-1.68, 1.65, 19.29], [-3.36, 6.55, 19.35], [-3.36, 3.22, 19.35], [-1.68, 4.79, 19.42], [-3.36, 3.34, 21.65], [-1.68, 1.58, 21.72], [-1.68, 4.91, 21.72], [-3.36, 6.49, 21.78], [-1.68, 5.03, 24.01], [-3.36, 3.27, 24.08], [-3.36, 6.6, 24.08], [-1.68, 1.52, 24.14], [-3.36, 0.07, 26.41], [-1.68, 4.96, 26.42], [-1.68, 1.64, 26.42], [-3.36, 3.22, 26.5], [-1.67, 1.76, 28.77], [-3.34, 6.63, 28.82], [-0.01, 3.37, 28.78], [-1.68, 4.81, 28.89], [-6.71, 6.57, 7.45], [-5.03, 4.78, 7.48], [-5.03, 1.35, 7.57], [-0.01, 2.93, 7.57], [-5.04, 1.55, 9.87], [-0.0, 6.44, 9.91], [-0.0, 3.1, 9.9], [-5.04, 4.68, 9.95], [-6.71, 3.23, 12.2], [-5.03, 1.47, 12.26], [-5.03, 4.8, 12.26], [-6.71, 6.38, 12.33], [-5.03, 4.92, 14.56], [-6.71, 3.16, 14.62], [-6.71, 6.49, 14.62], [-5.03, 1.41, 14.69], [-6.71, 6.61, 16.92], [-5.03, 4.86, 16.99], [-5.03, 1.53, 16.99], [-6.71, 3.1, 17.05], [-5.03, 1.65, 19.29], [-6.71, 6.55, 19.35], [-6.71, 3.22, 19.35], [-5.03, 4.79, 19.42], [-6.71, 3.34, 21.65], [-5.03, 1.58, 21.72], [-5.03, 4.91, 21.72], [-6.71, 6.49, 21.78], [-5.03, 5.03, 24.01], [-6.71, 3.27, 24.08], [-6.71, 6.6, 24.08], [-5.03, 1.52, 24.14], [-6.71, 0.07, 26.41], [-5.04, 4.96, 26.4], [-5.03, 1.64, 26.43], [-6.71, 3.22, 26.5], [-5.04, 1.85, 28.78], [-0.05, 6.64, 28.79], [-3.35, 3.37, 28.78], [-5.03, 4.87, 29.04], [-5.45, 2.15, 46.31], [-0.4, 0.48, 44.43], [-3.77, 0.48, 44.43], [-5.44, 5.46, 42.5], [-5.44, 2.14, 40.95], [-0.41, 0.47, 39.0], [-3.77, 0.47, 39.0], [-5.44, 5.47, 37.04], [-5.48, 2.2, 35.52], [-0.31, 0.38, 33.53], [-3.79, 0.45, 33.53], [-5.33, 5.33, 31.58], [-2.09, 5.48, 46.31], [-3.76, 3.81, 44.43], [-0.42, 3.81, 44.43], [-2.09, 2.13, 42.5], [-2.09, 5.47, 40.95], [-3.76, 3.8, 39.0], [-0.41, 3.8, 39.0], [-2.08, 2.14, 37.04], [-2.13, 5.51, 35.53], [-3.7, 3.74, 33.55], [-0.4, 3.82, 33.53], [-2.01, 2.06, 31.69]], "relaxed_positions_A": [[-3.35, 6.57, 7.45], [-1.68, 4.78, 7.48], [-1.67, 1.35, 7.57], [-3.36, 2.93, 7.57], [-1.68, 1.55, 9.87], [-3.36, 6.44, 9.91], [-3.36, 3.1, 9.9], [-1.68, 4.68, 9.95], [-3.36, 3.23, 12.2], [-1.68, 1.47, 12.26], [-1.68, 4.8, 12.26], [-3.36, 6.38, 12.33], [-1.68, 4.92, 14.56], [-3.36, 3.16, 14.62], [-3.36, 6.49, 14.62], [-1.68, 1.41, 14.69], [-3.36, 6.61, 16.92], [-1.68, 4.86, 16.99], [-1.68, 1.53, 16.99], [-3.36, 3.1, 17.05], [-1.68, 1.65, 19.29], [-3.36, 6.55, 19.35], [-3.36, 3.22, 19.35], [-1.68, 4.79, 19.42], [-3.36, 3.34, 21.65], [-1.68, 1.58, 21.72], [-1.68, 4.91, 21.72], [-3.36, 6.49, 21.78], [-1.68, 5.03, 24.01], [-3.36, 3.27, 24.08], [-3.36, 6.6, 24.08], [-1.68, 1.52, 24.14], [-3.36, 0.06, 26.39], [-1.68, 4.95, 26.43], [-1.68, 1.64, 26.43], [-3.36, 3.2, 26.51], [-1.67, 1.75, 28.72], [-3.33, 6.61, 28.82], [0.0, 3.36, 28.79], [-1.66, 4.8, 28.88], [-6.71, 6.57, 7.45], [-5.03, 4.78, 7.48], [-5.03, 1.35, 7.57], [-0.01, 2.93, 7.57], [-5.04, 1.55, 9.87], [-0.0, 6.44, 9.91], [-0.0, 3.1, 9.9], [-5.04, 4.68, 9.95], [-6.71, 3.23, 12.2], [-5.03, 1.47, 12.26], [-5.03, 4.8, 12.26], [-6.71, 6.38, 12.33], [-5.03, 4.92, 14.56], [-6.71, 3.16, 14.62], [-6.71, 6.49, 14.62], [-5.03, 1.41, 14.69], [-6.71, 6.61, 16.92], [-5.03, 4.86, 16.99], [-5.03, 1.53, 16.99], [-6.71, 3.1, 17.05], [-5.03, 1.65, 19.29], [-6.71, 6.55, 19.35], [-6.71, 3.22, 19.35], [-5.03, 4.79, 19.42], [-6.71, 3.34, 21.65], [-5.03, 1.58, 21.72], [-5.03, 4.91, 21.72], [-6.71, 6.49, 21.78], [-5.03, 5.03, 24.01], [-6.71, 3.27, 24.08], [-6.71, 6.6, 24.08], [-5.03, 1.52, 24.14], [-6.7, 0.06, 26.38], [-5.03, 4.96, 26.43], [-5.03, 1.64, 26.44], [-6.7, 3.2, 26.5], [-5.05, 1.81, 28.78], [-0.04, 6.63, 28.79], [-3.35, 3.36, 28.8], [-5.02, 4.84, 28.96], [-5.45, 2.18, 46.35], [-0.41, 0.5, 44.48], [-3.78, 0.5, 44.48], [-5.45, 5.49, 42.55], [-5.45, 2.17, 41.0], [-0.42, 0.5, 39.05], [-3.78, 0.5, 39.05], [-5.45, 5.49, 37.09], [-5.48, 2.2, 35.57], [-0.34, 0.42, 33.62], [-3.79, 0.48, 33.62], [-5.38, 5.42, 31.64], [-2.1, 5.51, 46.35], [-3.77, 3.83, 44.48], [-0.43, 3.83, 44.48], [-2.09, 2.16, 42.55], [-2.1, 5.49, 41.0], [-3.77, 3.83, 39.05], [-0.42, 3.83, 39.05], [-2.09, 2.16, 37.09], [-2.12, 5.51, 35.57], [-3.73, 3.79, 33.61], [-0.4, 3.84, 33.6], [-2.04, 2.1, 31.72]], "largest_force_eV_per_A": 0.024}, "notes_on_the_results": {"warnings": ["The Fermi level has reached r²SCAN's own conduction band, whose carriers hold it back, so the barriers are less sure. The edges are read just behind the relaxed atoms.", "The calculated cell of InBi differs in shape from its measured one by over 5%, so the fit and the strains may not be the real crystal's."]}, "run_times": ["structure search with the learned potential PET-MAD and D3 (104 atoms): 123 s on 16 vCPUs (AMD EPYC).", "r²SCAN+rVV10 potentials and edges of a bulk crystal in our DFT code (4 atoms): 12 s on 16 vCPUs (AMD EPYC).", "HSE06 band edges of a bulk crystal in our DFT code (4 atoms): 7 s on 16 vCPUs (AMD EPYC).", "r²SCAN+rVV10 relaxation of a slab in our DFT code, 3 runs (24 to 104 atoms): 63 to 505 s each on 16 vCPUs (AMD EPYC, Intel Xeon).", "r²SCAN+rVV10 single point of a slab in our DFT code, 3 runs (24 to 104 atoms): 80 to 299 s each on 16 vCPUs (Intel Xeon)."]}